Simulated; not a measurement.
{"formula": "UZrS3", "space_group": "Pnma", "property": "orbital make-up of the electronic states", "method": {"name": "r²SCAN, with Löwdin's projections of the states", "program": "our DFT code", "known_error": "In our tests on 61 crystals, our DFT code and VASP agreed within 0.05 eV on a centre and 1 point on a share nine times in ten, but another choice of orbitals often changes a share by 10 to 60% of itself, and typically moves a centre by 0.1 eV, or by 0.3 for an early metal's d and 0.7 for a metal's p."}, "notes": ["Our DFT code projects the states on free atoms' orbitals, made orthogonal by Löwdin's method, and our own script averages over energy, so counts and shares are approximate.", "A shell's centre is the mean energy of the middle 80% of its filled states, over all its element's atoms, and its marks are the means around their 10% and 90% points. Its count includes its share of the bonds, so a formally empty shell has one too.", "Energies are from the Fermi level, and states are counted down to −12 eV, or −17 for U 6d, Zr 4d and S 3p. A shell may have gaps between its marks, so its centre is a mean and needn't be a level. Weight in a distant band can pull a mark far out, and the centre too.", "In reality the 5f states of U are much changed by spin–orbit coupling and by correlation, which are left out, so their figures are only a rough guide.", "Densities of states are of both spins, and are converged to about 5%, except beside narrow peaks and in dips. Those at the Fermi level are averaged over about 0.1 eV, so beside a steep edge they take in its tail.", "The rest of the states lies in shells that aren't named, such as most elements' outer s, or in no orbital, as between the atoms. Most metals' empty p shells aren't projected on, so their neighbours' counts and shares take in part of that weight.", "The d shell of U is wide enough to take in part of the neighbours' states, so its weight in the filled states and at the Fermi level can be too high.", "The remaining notes are on the crystal's structure and ground state.", "A partly filled 5f shell has several states in r²SCAN, and a calculation can end in one that is up to 0.1 eV per atom above the lowest, with another gap and another ranking of the magnetic orders. In our tests, r²SCAN's volumes for metals with moments on uranium ran from 4% too small to 7% too large.", "DFT can miss strong correlation in the 5f bands of uranium, so the real states at the Fermi level may be quite different.", "r²SCAN can give a metal moments that are too large, or that the real one lacks, and can choose the wrong order."], "caution": "The crystal's structure or ground state is in some doubt; see the notes after the results.", "structure": {"cell": {"a": 7.146, "b": 3.831, "c": 14.87}, "sites": [["U", "4c", 0.1236, 0.25, 0.1971], ["Zr", "4c", 0.2547, 0.25, 0.9544], ["S", "4c", 0.0092, 0.25, 0.4007], ["S", "4c", 0.1639, 0.25, 0.784], ["S", "4c", 0.3752, 0.25, 0.5596]], "relaxed_in": "r²SCAN", "starting_structure": "a calculated one from the Alexandria database"}, "values": {"filled_shells": {"U 6d": {"electrons_per_atom": 2.3, "centre_eV": null, "lower_mark_eV": null, "upper_mark_eV": -1.2}, "U 5f": {"electrons_per_atom": 3.1, "centre_eV": -0.81, "lower_mark_eV": -3.5, "upper_mark_eV": -0.3}, "Zr 4d": {"electrons_per_atom": 2.8, "centre_eV": null, "lower_mark_eV": null, "upper_mark_eV": -0.5}, "S 3p": {"electrons_per_atom": 4.5, "centre_eV": -4.52, "lower_mark_eV": -6.3, "upper_mark_eV": -2.9}}, "states_at_the_fermi_level_per_eV_per_atom": 0.38, "mean_states_per_eV_per_atom_in_ranges_from_the_fermi_level": {"−1.5 to 0 eV": 0.53, "−0.3 to 0 eV": 0.27, "0 to 0.3 eV": 0.44, "0 to 1.5 eV": 0.99}, "shares_at_the_fermi_level_percent": {"U 5f": 47, "Zr 4d": 33, "U 6d": 9, "S 3p": 7, "the rest": 4}, "states_at_the_fermi_level_per_eV_per_atom_of_its_element": {"U 6d": 0.17, "U 5f": 0.88, "Zr 4d": 0.61, "S 3p": 0.045}}, "ground_state": {"method": "r²SCAN", "program": "our DFT code", "energy_above_hull_meV_per_atom": 59, "magnetic_order": "antiferromagnetic"}, "notes_on_the_results": {"notes": ["Part of U 6d lies far down, among the s bands, which pull its lower mark down to −14.1 eV, and can pull its centre too, which comes out at −5.76 eV, so neither is given as a value.", "Part of Zr 4d lies far down, among the s bands, which pull its lower mark down to −9.9 eV, and can pull its centre too, which comes out at −3.83 eV, so neither is given as a value.", "Within 1.5 eV of the Fermi level the density of states, per eV and atom and averaged over about 0.1 eV, is highest (1.65) at the upper end of that range. Within 1.5 eV of the Fermi level it is lowest (0.031) at the lower end of that range.", "The remaining notes are on the crystal's structure and ground state.", "The ground state's moments on uranium are the spins alone, without the orbital moments that spin–orbit coupling brings. The real moments on uranium, and their order, may be quite different, and in many such metals they vanish.", "In its magnetic order, a distortion shifts atoms by up to 0.03 Å, which is averaged out in the structure that is given.", "Spin–orbit coupling takes the ground state's density of states at the Fermi level from 0.38 to 0.46 per eV per atom."]}, "run_times": {"this_property": ["Our DFT code, r²SCAN single point with density of states (40 atoms, 81 k-points, 425-point k-mesh for the density of states, spin-polarised): 66 min on 16 vCPUs (Intel Xeon)."]}}